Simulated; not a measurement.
{"formula": "CaB5O8(OH)·H2O", "space_group": "P2_1/c", "property": "point defect", "of": {"defect": "Li on Ca's site"}, "method": {"name": "DD-RSH-CAM supercell at one k-point, with the atoms held where r²SCAN+rVV10 left them after a search in PBEsol, and corrected for its size", "program": "VASP 6.6.1, with our DFT code for the band gap and the permittivities, and pydefect 0.10.1 for the correction", "known_error": "Four deep acceptors' levels were 0.4 to 1.2 eV deeper than measured."}, "notes": ["Charges from +1 to −1 were calculated, in a supercell of 228 atoms whose images lie 11.2 Å apart. There, at one mean-value k-point, away from Γ, VASP relaxed ten defect structures with PBEsol, and then, with r²SCAN+rVV10, the best at each charge that the defect held. A relaxation stops, often at its first step in the second functional, once it is predicted to gain under 4 meV more in the first or 8 meV in the second, and that gain is counted. One that runs out of steps may have up to 50 meV left. The size correction (after Kumagai and Oba) uses a static permittivity of 6.0 to 8.0 by axis.", "VASP then ran DD-RSH-CAM on four of the defect's structures and on the perfect cell, with the atoms held. Those are the states that were stable in r²SCAN or might become so, and the hybrid hasn't tested any other charge. The valence-band top is the perfect cell's highest level, moved by r²SCAN's step from its k-point to the true top, and the gap of 10.1 eV is DD-RSH-CAM's by our DFT code. DD-RSH-CAM's share of exact exchange falls from 100% at short range to 40% at long range, which is the inverse of the crystal's electronic permittivity, and is half way between at 0.3 Å.", "This Li has no valence electron left to give once the defect's charge is −1, so at +1 the further holes are on the host's atoms. Only the nearest neighbours are listed, so longer bonds may be left out.", "The remaining notes are on the crystal's structure and ground state.", "The gap in r²SCAN+rVV10 is typically 20 to 30% too narrow, by our tests."], "caution": "Some of these results are doubtful; see the notes after them.", "values": {"host_band_gap_eV": 10.14, "stable_charges": [1, 0, -1], "further_charges_may_be_stable": true, "transition_levels": [{"charges": "+1/0", "above_valence_band_eV": 2.36, "below_conduction_band_eV": 7.78}, {"charges": "0/-1", "above_valence_band_eV": 2.94, "below_conduction_band_eV": 7.2}]}, "structure": {"cell": {"a": 6.511, "b": 19.355, "c": 6.513, "beta": 119.4}, "sites": [["Ca", "4e", 0.1813, 0.1933, 0.0414], ["H", "4e", 0.1213, 0.0391, -0.0542], ["H", "4e", 0.1764, 0.5426, 0.093], ["H", "4e", 0.374, 0.0519, 0.1571], ["B", "4e", 0.0872, 0.155, 0.551], ["B", "4e", 0.2222, 0.6841, 0.3487], ["B", "4e", 0.3229, 0.6716, 0.0417], ["B", "4e", 0.3239, 0.0491, 0.6478], ["B", "4e", 0.4866, 0.6599, 0.7685], ["O", "4e", 0.0099, 0.1912, 0.3204], ["O", "4e", 0.0921, 0.6659, 0.8764], ["O", "4e", 0.1082, 0.0813, 0.5249], ["O", "4e", 0.2149, 0.0718, 0.0677], ["O", "4e", 0.2724, 0.6905, 0.5745], ["O", "4e", 0.3, 0.1884, 0.7257], ["O", "4e", 0.3337, 0.5217, 0.1632], ["O", "4e", 0.3902, 0.6721, 0.282], ["O", "4e", 0.4733, 0.5855, 0.7393], ["O", "4e", 0.5023, 0.6781, 0.9968]], "relaxed_in": "r²SCAN+rVV10", "starting_structure": "a measured one from the Crystallography Open Database"}, "ground_state": {"method": "r²SCAN+rVV10", "program": "our DFT code", "energy_above_hull_meV_per_atom": 8, "magnetic_order": "none"}, "notes_on_the_results": {"notes": ["As the Fermi level rises through the gap, the defect's charge goes from +1 to 0, then −1. (+1/0) lies 2.36 eV above the valence-band top and 7.78 eV below the conduction-band bottom. (0/−1) lies 2.94 eV above the valence-band top and 7.20 eV below the conduction-band bottom.", "Counting from the valence-band top, the study from r²SCAN+rVV10's energies, in HSE06's gap of 7.3 eV, has (0/−1) at 2.00 eV. That puts (0/−1) 5.33 eV below HSE06's conduction-band bottom. That study's energy at a charge of 0 isn't plain r²SCAN's, whose self-interaction tends to spread a carrier. The trapped hole's energy is taken from its orbital, as calculated in the same structure without that carrier.", "At a charge of −1, it has 5 O at 1.99 to 2.81 Å, where Ca had 9 O at 2.36 to 2.70 Å (of which 4 O are now 2.96 to 3.16 Å away), and lies 0.5 Å off the site. At a charge of 0, with one unpaired electron and 97% of the atoms' spin on one O, it has 5 O at 1.98 to 2.22 Å, where Ca had 9 O at 2.36 to 2.70 Å (of which 5 O are now 2.83 to 3.66 Å away), and lies 1.1 Å off the site, and one H atom has moved 1.0 Å away from the defect's site. At a charge of +1, it has 6 O at 2.03 to 2.50 Å and 1 H at 2.30 Å, where Ca had 9 O at 2.36 to 2.70 Å (of which 3 O are now 2.93 to 3.29 Å away), and lies 0.8 Å off the site, and one H atom has moved 2.9 Å off its site, and two O have formed a bond of 1.47 Å.", "At a charge of 0, DD-RSH-CAM leaves a force of 2.2 eV/Å, net of any in the perfect cell, on an atom, so that state might gain up to some tenths of an eV by relaxing. With self-interaction taken out, the study in r²SCAN traps a hole 2.00 eV from the valence-band top, at a charge of 0. Methods can differ by half an eV or more on such a carrier, even on one structure.", "No starting structure put a second hole into the first one's distortion, so a state with two may lie lower than any here, which would deepen its level or add one.", "In the study in r²SCAN, the last hole at a charge of +1 is bound hardly more deeply, if at all, than one that traps itself in the perfect crystal, which gains 1.31 eV with its self-interaction avoided. So it may belong or pass to the host, and that charge may not be stable. In our tests on nine oxides of Zn, Cd or main-group metals, DD-RSH-CAM's gap was always wider than the measured one, by 0.7 eV on average. So this gap may be too wide, and levels may lie nearer one edge or both than is given."]}, "run_times": {"this_property": ["Our DFT code, r²SCAN DFPT permittivity and Born charges with their ground state (76 atoms, 12 k-points, further k-points of its own for the field's response): 25 s on 16 vCPUs (AMD EPYC).", "Our DFT code, RPA@r²SCAN dielectric matrix at one q-point with its ground state (76 atoms, 3 k-points, 2,983 empty bands, 100 eV screening cutoff): 8.8 min on 16 vCPUs (Intel Xeon).", "Our DFT code, DD-RSH-CAM single point (76 atoms, 9 k-points): 3.3 min on 32 vCPUs (Intel Xeon).", "Our DFT code, DD-RSH-CAM's screened stand-in single point with band energies (76 atoms, 9 k-points, bands at 1 k-point): 3.9 min on 32 vCPUs (Intel Xeon).", "Our DFT code, r²SCAN single point, 2 runs (76 atoms): 13 s (12 k-points) and 36 s (72 k-points) on 16 vCPUs (AMD EPYC).", "Our DFT code, r²SCAN single point with band energies, 4 runs (76 atoms): from 15 s (12 k-points, bands at 10 k-points) to 41 s (12 k-points, bands at 54 k-points) on 16 vCPUs (AMD EPYC), summing to 97 s.", "Our DFT code, HSE06 single point with band energies (76 atoms, 9 k-points, bands at 1 k-point): 2.4 min on 32 vCPUs (AMD EPYC).", "Our DFT code, r²SCAN DFPT Γ-point phonons, permittivity and Born charges with their ground state (76 atoms, 12 k-points, further k-points of its own for the field's response): 4.3 min on 16 vCPUs (AMD EPYC).", "pydefect, finite-size charge corrections, 21 runs: 2 to 10 s each on 4 vCPUs, summing to 1.7 min.", "Its runs, timed or not, include those on the perfect crystal, and the semilocal search for the defect's structures."]}}